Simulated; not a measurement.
{"formula": "Pt2ZnAl", "space_group": "P4/mmm", "property": "surface energy and work function", "of": {"face": "(1 0 2)", "termination": "Pt2ZnAl, with Pt2ZnAl at 2.21 Å beneath it as cut"}, "method": {"name": "r²SCAN on a slab", "program": "dft", "known_error": "In our r²SCAN tests, work functions were 0.2 eV too low on average and up to 0.7 (37 faces of 16 crystals), and five elements' mean surface energies within 21% of measurement; compounds' are untested."}, "notes": ["The surface stress is rough: in our test on one face of a metal, it went from 0.8 to 1.9 N/m with the mesh and the thickness.", "The slab is bare and stoichiometric. A learned potential (PET-OMat) chose its cut and starting positions, from which r²SCAN relaxed it. A reconstruction may have been missed, and no other thickness was tried.", "The values leave out spin–orbit coupling."], "values": {"surface_energy_J_per_m2": 1.28, "work_function_eV": 4.95, "tensile_surface_stress_averaged_over_directions_N_per_m": 3.9, "outer_atoms_move_out_from_slab_middle_A": {"Pt": {"least": -0.18, "greatest": -0.03}, "Zn": 0.12, "Al": 0.03}}, "structure": {"cell": {"a": 2.836, "c": 7.088}, "sites": [["Pt", "2g", 0, 0, 0.2621], ["Zn", "1c", 0.5, 0.5, 0], ["Al", "1d", 0.5, 0.5, 0.5]], "relaxed_in": "r²SCAN", "starting_structure": "a calculated one from the Alexandria database", "slab": {"atoms": 28, "thickness_A": 15.5, "surface_cell": {"a": 2.84, "b": 9.08, "gamma": 90.0}}}, "ground_state": {"method": "r²SCAN", "program": "dft", "energy_above_hull_meV_per_atom": 16, "magnetic_order": "none"}, "notes_on_the_results": {"notes": ["The cut breaks 15.5 Pt–Al (2.62 Å), 15.5 Pt–Zn (2.73 Å), 7.8 Pt–Pt (2.84 Å), 3.9 Al–Al (2.84 Å) and 3.9 Zn–Zn (2.84 Å) bonds per nm², for the two new faces together."]}, "run_times": {"this_property": ["The learned potential PET-OMat, first guess at the structure, which DFT may not use (4 atoms): 9 s on 4 vCPUs (AMD EPYC).", "The learned potential PET-OMat, screening and relaxations of candidate slabs, 3 runs (at most 112 atoms): from 15 s (1 face) to 2.2 min (14 faces) on 16 vCPUs, summing to 3.0 min.", "r²SCAN relaxation in a fixed cell, 4 runs (cell with vacuum): from 10 s (16 atoms, 91 k-points, 4 steps) to 2.2 min (48 atoms, 39 k-points, 12 steps) on 16 vCPUs, summing to 3.9 min.", "r²SCAN single point, 5 runs: from 9 s (8 atoms, 2,000 k-points) to 81 s (24 atoms, 160 k-points, cell with vacuum) on 16 vCPUs, summing to 3.6 min.", "r²SCAN single point, 3 runs: from 31 s (4 atoms, 3,600 k-points) to 59 s (8 atoms, 2,000 k-points) on 4 vCPUs (Intel Xeon), summing to 2.3 min.", "Together these used 3.0 vCPU-hours.", "These runs were for 4 cuts of its faces together."]}}